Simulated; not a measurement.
{"formula": "SrLaCuSeS2", "space_group": "Cmcm", "property": "band gap", "method": {"name": "HSE06, without phonons or spin–orbit coupling, but for the values that name the coupling", "program": "dft", "known_error": "In our tests on 80 compounds of Cu or Ag, HSE06 missed the measured gap by 0.35 eV on average, and was usually too narrow."}, "notes": ["Coordinates of k are in the reciprocal axes of the conventional cell."], "values": {"band_gap_eV": 2.25, "gap_type": "indirect", "valence_top_at": "Γ", "conduction_bottom_at": "zone-boundary point k = (0, 1, 0)", "least_direct_gap_eV": 2.38, "least_direct_gap_at": "zone-boundary point k = (0, 1, 0)", "band_gap_with_spin_orbit_eV": 2.23}, "structure": {"cell": {"a": 4.081, "b": 13.135, "c": 11.086}, "sites": [["Sr", "4c", 0, 0.2392, 0.25], ["La", "4a", 0, 0, 0], ["Cu", "4c", 0, 0.5286, 0.25], ["Se", "4c", 0, 0.9163, 0.25], ["S", "8f", 0, 0.3635, 0.5847]], "relaxed_in": "r²SCAN+rVV10", "starting_structure": "a calculated one from the Open Quantum Materials Database"}, "ground_state": {"method": "r²SCAN+rVV10", "program": "dft", "energy_above_hull_meV_per_atom": 46, "band_gap_eV": 1.63, "magnetic_order": "none"}, "notes_on_the_results": {"notes": ["The gap with spin–orbit coupling is HSE06's, less the 0.02 eV that the coupling takes from the gap in r²SCAN on this structure."]}, "run_times": {"this_property": ["HSE06 single point (12 atoms, 48 k-points): 24 s on 16 vCPUs (AMD EPYC).", "r²SCAN single point, 2 runs (12 atoms): 15 s (40 k-points) and 19 s (162 k-points) on 4 vCPUs (AMD EPYC).", "r²SCAN single point with band energies, 2 runs (12 atoms, 40 k-points): 12 s (bands at 8 k-points) and 29 s (bands at 51 k-points) on 4 vCPUs (AMD EPYC).", "r²SCAN+SOC single point with band energies (12 atoms, 40 k-points, with a search for the band edges over many further k-points): 21 s on 16 vCPUs (AMD EPYC).", "Together these used 17 vCPU-minutes.", "Of these, the runs added for a study of the band edges with spin–orbit coupling (methods run: r²SCAN, r²SCAN+SOC) used 11 vCPU-minutes.", "A calculation may also rest on runs that weren't added for it."]}}